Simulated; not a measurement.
{"formula": "KZr2Se6", "space_group": "Immm", "property": "electric field gradients and quadrupole couplings", "method": {"name": "r²SCAN+rVV10", "program": "dft", "known_error": "In our tests on 74 crystals, 83 quadrupole couplings of various elements lay typically 10% from the measured ones, and within 25% four times in five, though small ones can be far off."}, "notes": ["The gradients are for atoms at rest. Vzz is the tensor's principal value of largest size. A coupling is the size of eQVzz/h, for the isotope's tabulated quadrupole moment Q (Stone, IAEA, INDC(NDS)-0833, 2021). A site's number counts its element's sites in the structure's order."], "caution": "Some of these results are doubtful; see the notes after them.", "values": {"sites": {"K": {"Vzz_1e21_V_per_m2": -1.66, "asymmetry": 0.28, "Vzz_axis": "along c", "isotope": "39K", "quadrupole_coupling_size_MHz": 2.42, "highest_NQR_line_MHz": 1.23}, "Zr": {"Vzz_1e21_V_per_m2": 0.75, "asymmetry": 0.33, "isotope": "91Zr", "quadrupole_coupling_size_MHz": 3.2, "highest_NQR_line_MHz": 0.941}, "Se1": {"Vzz_1e21_V_per_m2": 3.88, "asymmetry": 0.8}, "Se2": {"Vzz_1e21_V_per_m2": 35.8, "asymmetry": 0.1}}}, "structure": {"cell": {"a": 3.777, "b": 5.336, "c": 22.134}, "sites": [["K", "2a", 0, 0, 0], ["Zr", "4i", 0, 0, 0.1811], ["Se", "4j", 0.5, 0, 0.2704], ["Se", "8l", 0, 0.2518, 0.3896]], "relaxed_in": "r²SCAN+rVV10", "starting_structure": "a calculated one, made by putting other elements into a structure from the Materials Project or the Crystallography Open Database and relaxing it with the learned potential PET-OMat"}, "ground_state": {"method": "r²SCAN+rVV10", "program": "dft", "energy_above_hull_meV_per_atom": 0, "magnetic_order": "none"}, "notes_on_the_results": {"notes": ["At Zr, Se1 and Se2, a coarser mesh of k-points may change the gradient by up to a quarter, or by 0.04 × 10²¹ V/m² where it is small.", "Where the asymmetry is near 1, Vzz's sign and axis say little."]}, "run_times": {"this_property": ["r²SCAN+rVV10 single point with electric field gradients, 2 runs (9 atoms): 18 s (960 k-points) and 44 s (1,875 k-points) on 16 vCPUs (Intel Xeon)."]}}